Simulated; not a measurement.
{"subject": "Diffusion of one Ru adatom on one layer of pseudomorphic Cu on Pt(111)", "series": ["Adatoms on one layer of pseudomorphic Cu on Pt(111), in which the adatom changes", "Ru adatoms on Pt(111), with a pseudomorphic cap beneath them, in which the cap changes"], "substrate": "The cell has Cu₁₆Pt₄₈ and one adatom, in 11.10 × 11.10 Å at 60°, and is 22.3 Å high. It was cut from the fcc crystal (a = 3.926 Å in r²SCAN+rVV10), with close-packed rows along x, and its lowest 32 atoms are held. The added element's arrangement is a chosen model, begun on the sites that continue the metal's own stacking, and wasn't compared with others, such as mixed, clustered or misfitted ones. The clean slab was relaxed in each semilocal method, also from one random shake, which found nothing lower by over 0.02 eV. No other reconstruction was tried, whatever the real face does.", "method": {"r²SCAN+rVV10": "Plane-wave PAW in the DFT code, with a cutoff of 570 eV (the middle of a smooth one), 3 × 3 k-points centred on Γ, Gaussian smearing of 0.15 eV extrapolated to zero, and a dipole correction. Spin is collinear, with a free moment. Each site and saddle is converged to 0.03 eV/Å on DFT's own forces, and each saddle's DFT curvature along its path is negative or nearly zero, unless a doubt says otherwise. Forces had an SCF tolerance of 1e-6 eV an atom, which is looser than the default. Each energy had the default, and the program's search for lower electronic states.", "PBEsol": "Converged in the same way at its own lattice constant (-0.2%), with a cutoff of 420 eV. r²SCAN+rVV10's points didn't give its barriers, so it had a search of its own, from those paths.", "RPBE": "Converged in the same way at its own lattice constant (+1.7%), with a cutoff of 420 eV. Its points began at r²SCAN+rVV10's, and it had no search of its own for other sites or paths.", "search": "The learned potential PET-MAD-S v1.6.0 and then PET-OMat-S v1.0.0, corrected to this case's 37 r²SCAN+rVV10 points, proposed the structures. From 6 unlike places it found 2 sites and traced 2 paths between sites, and 5 exchanges with one surface atom, of which DFT followed the lowest if it came within about 0.6 eV of the hops. Every energy here is DFT's, but which sites a saddle joins, and the stability of each point in other directions, rest on that corrected potential.", "left_out": "The energies have no zero-point or thermal part, and no spin–orbit coupling. The cell is neutral, and the surface has no defects but those named."}, "known_errors": ["No measurement on a strained, capped, alloyed or partly covered metal was compared. Against 87 measured barriers on flat faces, mostly of metals, r²SCAN+rVV10's median error is 26% (0.08 eV), more often too high than too low, which misses our mark of 20%. Between cases that share an adatom or a substrate and differ by over 0.1 eV, it has the right order in 169 of 186 pairs, with a mean error of 47% of the mean difference. The measurements have errors too, and those of different laboratories sometimes differ severalfold. On the 67 that all three have, the median errors are 25% in r²SCAN+rVV10, 26% in PBEsol and 19% in RPBE.", "Against 26 measured adsorption energies of metal atoms, nearly all on metals, r²SCAN+rVV10's median error is 26% (0.53 eV; always guessing the measured median gives 15%), and it binds too strongly in 21. That misses our mark of 10%.", "A harder search from other starts, begun on another potential, was made for 24 random cases of this sort. It changed none of 31 barriers by over 0.03 eV, and 2 more had a value in only one of the searches. Rearranged structures are only met by chance, and it met one over 0.1 eV below the usual search's lowest in 1 of those cases. In one its lowest site was 1.6 eV (20%) higher.", "In 15 random cases on flat metals, two more layers with a finer k-mesh and more vacuum changed barriers by a mean of 0.01 eV (2% of their mean size) and at most 0.03 eV, and adsorption energies by a mean of 0.04 eV (1% or less of their mean size) and at most 0.14 eV. In 1 case the larger cell gave no barrier. In one more the two cells' lowest sites were unlike structures, 2.8 eV apart.", "In 11 random cases on flat metals, a wider cell changed barriers by a mean of 0.01 eV (3% of their mean size) and at most 0.07 eV, and adsorption energies by a mean of 0.04 eV (1% of their mean size) and at most 0.11 eV. In one more the two cells' lowest sites were unlike structures, 1.1 eV apart."], "meanings": "An adsorption energy is from the clean slab and the free atom, and is negative where the atom binds. A barrier for hopping is the highest saddle on the lowest route that was found from the adatom's lowest site to a copy of it, less that site's energy. A structure counts as rearranged, and not as a site, if an atom of the slab has left its place, or if the adatom lies over 2 Å below where it would touch the slab from above (by covalent radii). In an exchange the adatom takes a surface atom's place, and that atom becomes the adatom. Its barrier also counts from the lowest site.", "doubts": ["Some of these results are doubtful; see the notes after them."], "energies_eV": {"barrier for hopping, in the easiest direction": {"r²SCAN+rVV10": 0.172, "PBEsol": 0.438, "RPBE": 0.067}, "barrier for exchange with a surface atom": {"r²SCAN+rVV10": 0.058, "PBEsol": 0.004, "RPBE": 0.039}, "adsorption energy": {"r²SCAN+rVV10": -3.998, "PBEsol": -4.658, "RPBE": -3.028}, "adsorption energy in the rearranged structure": {"r²SCAN+rVV10": -4.674}}, "agreement_between_methods": ["The barrier for hopping spans 0.371 eV among these 3 methods, or 164% of their mean size.", "The adsorption energy spans 1.630 eV among these 3 methods, or 42% of their mean size.", "Of the easiest hop and exchange, exchange is lower in r²SCAN+rVV10, PBEsol and RPBE.", "They agree on the sign of each energy that more than one of them gives."], "rates_per_second": {"about": "At 25, 100, 250 and 400 °C, for crossing one copy of that saddle from the site that its barrier counts from, by transition-state theory with no tunnelling or recrossing. Every method takes r²SCAN+rVV10's prefactors, which treat the adatom alone, on a held slab, as a quantum harmonic oscillator. The prefactors haven't been checked against measurements, and an error of 0.1 eV in a barrier changes a rate 49-fold at 25 °C and 5.6-fold at 400 °C.", "hopping, in the easiest direction": {"prefactor": "3.7e12, 3.7e12, 3.7e12, 3.7e12 (from vibrations of 3.5, 4.2 and 4.7 THz at the site, and 4.1 and 4.6 THz across the saddle)", "note": "The barrier is under 3 kT from 25 °C in RPBE, and from 400 °C in r²SCAN+rVV10. The motion is then no longer by separate hops, and the rate is only a scale.", "r²SCAN+rVV10": "4.6e9, 1.8e10, 8.2e10, 1.9e11", "PBEsol": "1.5e5, 4.5e6, 2.2e8, 1.9e9", "RPBE": "2.8e11, 4.6e11, 8.4e11, 1.2e12", "fastest_over_slowest": "1.9e6, 1.0e5, 3.8e3, 6.0e2"}, "exchange with a surface atom": {"prefactor": "3.7e12, 3.7e12, 3.7e12, 3.7e12 (assumed to be that for hopping in the easiest direction, so these rates may be tenfold off or more)", "note": "The barrier is under 3 kT from 25 °C in r²SCAN+rVV10, PBEsol and RPBE. The motion is then no longer by separate hops, and the rate is only a scale.", "r²SCAN+rVV10": "3.9e11, 6.1e11, 1.0e12, 1.4e12", "PBEsol": "3.2e12, 3.3e12, 3.4e12, 3.5e12", "RPBE": "8.2e11, 1.1e12, 1.6e12, 1.9e12", "fastest_over_slowest": "8.2, 5.4, 3.3, 2.5"}}, "routes_in_r²SCAN+rVV10": {"barrier for hopping, in the easiest direction": "Routes of this height span the whole plane. On the corrected potential one of them has 2 moves, of 1.6 and 1.8 Å, and advances by (-2.8, 0.0) Å.", "barrier for exchange with a surface atom": "On the corrected potential the Cu atom that is pushed out ends 3.1 Å from where the adatom was."}, "sites_and_saddles_in_r²SCAN+rVV10": {"lowest site": {"place": "an hcp hollow (above an atom of the second layer)", "nearest_neighbours_A": "2 Cu at 2.37, 1 Cu at 2.40, 1 Pt at 2.62", "height_over_the_clean_slab's_outermost_atom_A": 0.87, "most_displaced_atom_of_the_slab": "Cu, by 0.70 Å", "adatom's_Bader_charge_e": 0.13, "adatom's_Hirshfeld_moment_muB": 2.39, "cell's_moment_muB": 8.36, "change_in_the_work_function_eV": -0.03, "atoms_around_the_adatom_A": "Ru 0.00 0.00 0.00; Cu 0.15 -2.22 -0.82; Cu -1.85 1.24 -0.82; Cu 1.95 1.13 -0.81; Pt 0.12 0.08 -2.62; Cu -2.37 -1.36 -0.82; Cu 2.82 -1.48 -0.85; Cu 0.13 3.19 -0.85; Pt -1.27 -2.33 -2.92; Pt -2.66 0.07 -2.92; Pt 1.53 -2.32 -2.93; Pt -1.25 2.49 -2.92; Pt 2.91 0.08 -2.92; Pt 1.52 2.49 -2.92"}, "saddle of the hop": {"energy_over_the_lowest_site_eV": 0.172, "place": "a bridge", "nearest_neighbours_A": "2 Cu at 2.36, 1 Cu at 2.64, 1 Cu at 2.73", "height_over_the_clean_slab's_outermost_atom_A": 1.63, "most_displaced_atom_of_the_slab": "Cu, by 0.30 Å", "adatom's_Bader_charge_e": 0.04, "adatom's_Hirshfeld_moment_muB": 2.6, "cell's_moment_muB": 8.12, "change_in_the_work_function_eV": -0.24, "adatom's_rough_share_of_the_motion_along_the_path": 0.64, "atoms_around_the_adatom_A": "Ru 0.00 0.00 0.00; Cu 0.91 -1.42 -1.65; Cu -0.77 1.50 -1.65; Cu -1.85 -1.07 -1.55; Cu 1.96 1.13 -1.53; Pt 0.74 0.43 -3.64; Cu -0.63 -3.58 -1.62; Cu -3.42 1.24 -1.62; Cu 3.55 -1.22 -1.62; Cu 0.72 3.69 -1.62"}, "saddle of the exchange": {"energy_over_the_lowest_site_eV": 0.058, "nearest_neighbours_A": "1 Cu at 2.33, 1 Cu at 2.45, 1 Cu at 2.46, 1 Pt at 2.49", "height_over_the_clean_slab's_outermost_atom_A": 0.32, "most_displaced_atom_of_the_slab": "Cu, by 1.51 Å, with its neighbours 2 Cu at 2.23, 1 Ru at 2.33, 1 Pt at 2.60, 1 Pt at 2.61, 1 Pt at 2.64 Å", "adatom's_Bader_charge_e": 0.15, "adatom's_Hirshfeld_moment_muB": 2.17, "cell's_moment_muB": 6.25, "change_in_the_work_function_eV": 0.12, "adatom's_rough_share_of_the_motion_along_the_path": 0.34, "atoms_around_the_adatom_A": "Ru 0.00 0.00 0.00; Cu -0.03 -2.32 -0.18; Cu 1.70 1.75 -0.26; Cu -1.72 1.73 -0.27; Pt -0.02 0.83 -2.35; Cu 2.76 -0.73 -0.28; Cu -2.80 -0.73 -0.28; Pt 1.36 -1.61 -2.27; Pt -1.41 -1.61 -2.27; Pt 2.77 0.78 -2.37; Pt -2.82 0.78 -2.37; Cu -2.00 -3.36 -0.18; Cu 1.91 -3.42 -0.19; Cu -0.03 3.97 -0.33; Pt 1.37 3.19 -2.36"}, "end of the exchange": {"nearest_neighbours_A": "1 Cu at 2.46, 2 Pt at 2.63, 1 Pt at 2.65, 1 Cu at 2.70, 1 Cu at 2.71, 2 Cu at 2.74, 2 Cu at 2.89", "height_over_the_clean_slab's_outermost_atom_A": 0.05, "most_displaced_atom_of_the_slab": "Cu, by 2.46 Å, with its neighbours 2 Cu at 2.35, 1 Ru at 2.46 Å", "place": "in the place of the atom that it pushed out", "adatom's_Bader_charge_e": 0.18, "adatom's_Hirshfeld_moment_muB": 1.95, "cell's_moment_muB": 4.12, "change_in_the_work_function_eV": -0.12, "atoms_around_the_adatom_A": "Ru 0.00 0.00 0.00; Cu -1.58 -0.91 1.65; Pt 1.36 -0.83 -2.10; Pt -0.04 1.59 -2.10; Pt -1.44 -0.83 -2.06; Cu 2.70 -0.03 -0.03; Cu 1.32 2.36 -0.03; Cu 1.34 -2.39 -0.02; Cu -1.41 2.36 -0.02; Cu -1.38 -2.54 -0.03; Cu -2.89 0.08 -0.03; Pt 2.75 1.59 -2.07; Pt -0.03 -3.23 -2.08; Pt -2.81 1.60 -2.08"}, "other site 1": {"energy_over_the_lowest_site_eV": 0.104, "place": "an fcc hollow (above no atom of the second layer)", "nearest_neighbours_A": "3 Cu at 2.40", "height_over_the_clean_slab's_outermost_atom_A": 1.56, "most_displaced_atom_of_the_slab": "Cu, by 0.23 Å", "adatom's_Bader_charge_e": 0.08, "adatom's_Hirshfeld_moment_muB": 2.64, "cell's_moment_muB": 8.5, "change_in_the_work_function_eV": -0.22, "atoms_around_the_adatom_A": "Ru 0.00 0.00 0.00; Cu 1.59 -0.92 -1.55; Cu -1.59 -0.92 -1.55; Cu 0.00 1.83 -1.55; Cu 2.73 1.57 -1.53; Cu 0.00 -3.15 -1.53; Cu -2.73 1.58 -1.53; Pt 0.00 -1.59 -3.57; Pt 1.37 0.79 -3.57; Pt -1.37 0.79 -3.57"}}, "in_the_other_searches": {"PBEsol": {"lowest site": {"nearest_neighbours_A": "2 Cu at 2.34, 1 Cu at 2.35, 1 Pt at 2.41", "size_of_the_adatom's_moment_muB": 1.16}, "saddle of the easiest hop": {"place": "a bridge", "nearest_neighbours_A": "2 Cu at 2.33, 1 Cu at 2.56, 1 Cu at 2.71", "size_of_the_adatom's_moment_muB": 2.26}}}, "clean_surface": {"work_function_eV": {"r²SCAN+rVV10": 4.71, "PBEsol": 4.73, "RPBE": 4.43}, "top_layer's_d_band_centre_from_the_Fermi_level_eV": {"r²SCAN+rVV10": {"Cu": -2.01}}}, "free_atom": {"moment_muB": {"r²SCAN+rVV10": 4.0, "PBEsol": 4.0, "RPBE": 4.0}}, "notes_on_the_results": {"doubts": ["The search in r²SCAN+rVV10 ended with a site or path that DFT hadn't converged and that might change a barrier.", "The search met a structure in which the atom has gone beneath the surface, or displaced or reacted with its atoms, and which is 0.68 eV lower in r²SCAN+rVV10 and 0.91 eV lower in PBEsol. So any barriers are those of a metastable adatom. In r²SCAN+rVV10 that structure is the exchange's end.", "At the lowest site the atom lies at least partly within the top layer, so it is no ordinary adatom, and a hop's barrier includes its climb out.", "For the clean slab, the program warned in r²SCAN+rVV10 that it couldn't rule out a lower magnetic state.", "The methods give the adatom unlike spins at its lowest site, with 2.4 μB in r²SCAN+rVV10, 1.2 μB in PBEsol and 2.1 μB in RPBE."]}, "run_times": ["r²SCAN+rVV10 relaxation of a bulk metal in the DFT code (1 atoms): 10 s on 8 vCPUs (AMD EPYC).", "r²SCAN+rVV10 relaxation of a clean slab (64 atoms): 1,354 s on 16 vCPUs (AMD EPYC).", "search for sites and paths on the learned potential PET-MAD-S v1.6.0 (65 atoms): 573 s on 8 vCPUs (AMD EPYC).", "r²SCAN+rVV10 single points that steer the search in the DFT code, 4 runs (65 atoms): 17 to 33 s each on one H100.", "search for sites and paths on the learned potential PET-OMat-S v1.0.0, corrected to the DFT points so far, 9 runs (65 atoms): 135 to 280 s each on 8 vCPUs (AMD EPYC, Intel Xeon).", "r²SCAN+rVV10 points that settle a minimum, and its search for lower states, in the DFT code, 4 runs (65 atoms): 49 to 89 s each on one H100.", "r²SCAN+rVV10 points that settle a saddle, and its search for lower states, in the DFT code, 5 runs (65 atoms): 58 to 95 s each on one H100.", "r²SCAN+rVV10 single point of a clean slab, with the search for lower states, in the DFT code (64 atoms): 3,303 s on 16 vCPUs (Intel Xeon).", "r²SCAN+rVV10 states of a free atom in the DFT code (1 atoms): 60 s on 8 vCPUs (AMD EPYC).", "r²SCAN+rVV10 single points for the adatom's vibrations in the DFT code, 2 runs (65 atoms): 46 to 50 s each on one H100.", "PBEsol relaxation of a bulk metal in the DFT code (1 atoms): 7 s on 8 vCPUs (AMD EPYC).", "PBEsol relaxation of a clean slab, 2 runs (64 atoms): 18 to 202 s each on 16 vCPUs (AMD EPYC).", "PBEsol single point of a clean slab, with the search for lower states, in the DFT code (64 atoms): 336 s on 16 vCPUs (Intel Xeon 6975P-C).", "PBEsol states of a free atom in the DFT code (1 atoms): 14 s on 8 vCPUs (AMD EPYC).", "PBEsol points that settle a minimum, and its search for lower states, in the DFT code, 3 runs (65 atoms): 30 to 43 s each on one H100.", "PBEsol points that settle a saddle, and its search for lower states, in the DFT code, 2 runs (65 atoms): 35 to 51 s each on one H100.", "PBEsol single points that steer the search in the DFT code, 3 runs (65 atoms): 14 to 20 s each on one H100.", "RPBE relaxation of a bulk metal in the DFT code (1 atoms): 8 s on 8 vCPUs (AMD EPYC).", "RPBE relaxation of a clean slab, 2 runs (64 atoms): 21 to 214 s each on 16 vCPUs (AMD EPYC).", "RPBE single point of a clean slab, with the search for lower states, in the DFT code (64 atoms): 419 s on 16 vCPUs (AMD EPYC 9755).", "RPBE states of a free atom in the DFT code (1 atoms): 16 s on 8 vCPUs (AMD EPYC).", "RPBE points that settle a minimum, and its search for lower states, in the DFT code, 3 runs (65 atoms): 28 to 45 s each on one H100.", "RPBE points that settle a saddle, and its search for lower states, in the DFT code, 2 runs (65 atoms): 43 to 50 s each on one H100."]}